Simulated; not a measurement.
{"formula": "C8H16Cl5NbO2", "space_group": "P-1", "property": "spin–orbit splittings at the band edges", "method": {"name": "r²SCAN with spin–orbit coupling", "program": "dft", "known_error": "In our tests on 11 semiconductors with no atom heavier than tellurium, r²SCAN's split-off energies were typically 5% under the measured ones (in Carrier and Wei, arXiv:cond-mat/0403409), while its gaps are usually too narrow, and its spin splittings have had only one test against measurement (Sakano et al., arXiv:1205.3005)."}, "notes": ["The bands, and so the gap, were made self-consistent with spin–orbit coupling, with no atom moved.", "The crystal has an inversion, which with time reversal keeps every level twofold, so no band's spins are split.", "Coordinates of k are in the reciprocal axes of the conventional cell.", "The remaining notes are on the crystal's structure and ground state.", "In a crystal of molecules, the gap in r²SCAN+rVV10 was typically 35 to 45% narrower than by G₀W₀ in our tests."], "values": {"r²SCAN_gap_without_the_coupling_eV": 2.71, "r²SCAN_gap_with_the_coupling_eV": 2.7, "valence_top_at": "zone-boundary point k = (0.5, 0.5, 0)", "conduction_bottom_at": "zone-boundary point k = (0.5, 0, −0.5)", "valence_spin_splitting_meV": 0, "valence_spin_splitting_coefficient_α_eV_Å": 0, "conduction_spin_splitting_meV": 0, "conduction_spin_splitting_coefficient_α_eV_Å": 0}, "structure": {"cell": {"a": 6.539, "b": 8.752, "c": 13.491, "alpha": 86.42, "beta": 89.29, "gamma": 76.56}, "sites": [["Nb", "2i", 0.1531, 0.2199, 0.2275], ["H", "2i", 0.0055, 0.2901, 0.8393], ["H", "2i", 0.0562, 0.0925, 0.8011], ["H", "2i", 0.1002, 0.887, 0.9684], ["H", "2i", 0.1918, 0.6779, 0.9781], ["H", "2i", 0.2158, 0.1415, 0.8959], ["H", "2i", 0.2259, 0.6046, 0.4553], ["H", "2i", 0.2204, 0.7879, 0.5079], ["H", "2i", 0.2177, 0.2461, 0.5669], ["H", "2i", 0.2128, 0.4481, 0.872], ["H", "2i", 0.349, 0.7978, 0.9159], ["H", "2i", 0.3779, 0.5856, 0.3012], ["H", "2i", 0.4041, 0.6225, 0.5514], ["H", "2i", 0.4072, 0.1654, 0.477], ["H", "2i", 0.4063, 0.0751, 0.5994], ["H", "2i", 0.4332, 0.3063, 0.9154], ["H", "2i", 0.4698, 0.4801, 0.8487], ["C", "2i", 0.1258, 0.1831, 0.828], ["C", "2i", 0.1892, 0.7849, 0.9312], ["C", "2i", 0.3221, 0.6786, 0.4835], ["C", "2i", 0.3823, 0.1871, 0.5552], ["C", "2i", 0.3756, 0.3927, 0.8539], ["C", "2i", 0.3832, 0.3125, 0.7607], ["C", "2i", 0.4755, 0.7174, 0.4103], ["C", "2i", 0.4819, 0.6611, 0.3174], ["O", "2i", 0.0895, 0.7758, 0.8412], ["O", "2i", 0.2654, 0.2145, 0.7493], ["Cl", "2i", 0.0168, 0.4295, 0.3317], ["Cl", "2i", 0.0952, 0.0395, 0.3561], ["Cl", "2i", 0.2095, 0.4136, 0.0992], ["Cl", "2i", 0.3134, 0.01, 0.1219], ["Cl", "2i", 0.5041, 0.2072, 0.2823]], "relaxed_in": "r²SCAN+rVV10", "starting_structure": "a measured one from the Crystallography Open Database"}, "ground_state": {"method": "r²SCAN+rVV10", "program": "dft", "energy_above_hull_meV_per_atom": 90, "magnetic_order": "none"}, "notes_on_the_results": {"notes": ["Without the coupling, neither edge is a threefold level that lies clear of the other bands, so no split-off energy is given."]}, "run_times": {"this_property": ["r²SCAN single point, 2 runs (64 atoms): 9 s (18 k-points) and 20 s (60 k-points) on 16 vCPUs (AMD EPYC).", "r²SCAN single point with band energies, 3 runs (64 atoms, 18 k-points): from 12 s (bands at 15 k-points) to 25 s (bands at 61 k-points) on 16 vCPUs (AMD EPYC), summing to 61 s.", "r²SCAN+SOC single point with band energies (64 atoms, 18 k-points, with a search for the band edges over many further k-points): 35 s on 16 vCPUs (AMD EPYC).", "Together these used 33 vCPU-minutes."]}}